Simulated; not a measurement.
{"formula": "Ti3Co4Ge4", "space_group": "Immm", "property": "electric field gradients and quadrupole couplings", "method": {"name": "r²SCAN", "program": "dft", "known_error": "In our tests on 74 crystals, none a known magnet or with a U, 83 quadrupole couplings lay typically 10% from the measured ones, but small ones can be far off, and in four salts with nearly degenerate d orbitals Fe's Mössbauer splittings were mostly 1.6 to 3 times too large."}, "notes": ["The gradients are for atoms at rest. Vzz is the tensor's principal value of largest size. A coupling is the size of eQVzz/h, for the isotope's tabulated quadrupole moment Q (Stone, IAEA, INDC(NDS)-0833, 2021). A site's number counts its element's sites in the structure's order.", "The gradients are those of the magnetic state, whose order, uneven filling of the orbitals or slight distortion can give a site a gradient or an asymmetry that the structure's symmetry forbids. Where it makes a site's atoms differ, the largest is given. An NQR line leaves out the hyperfine field of that order, which would split it.", "The remaining notes are on the crystal's structure and ground state.", "r²SCAN puts the magnetic metals Cr, Fe and Co too low in energy beside many of their compounds, so one that has been made can seem unstable, most of all where that element is among its competing phases.", "r²SCAN can give a metal moments that are too large, or that the real one lacks, and can choose the wrong order."], "caution": "Some of these results are doubtful; see the notes after them.", "values": {"sites": {"Ti1": {"Vzz_1e21_V_per_m2": -2.12, "asymmetry": 0.25, "isotope": "49Ti", "quadrupole_coupling_size_MHz": 12.7, "highest_NQR_line_MHz": 2.7}, "Ti2": {"Vzz_1e21_V_per_m2": -1.93, "asymmetry": 0.7, "isotope": "49Ti", "quadrupole_coupling_size_MHz": 11.5, "highest_NQR_line_MHz": 2.34}, "Co": {"Vzz_1e21_V_per_m2": -2.66, "asymmetry": 0.17, "isotope": "59Co", "quadrupole_coupling_size_MHz": 27.0, "highest_NQR_line_MHz": 5.76}, "Ge1": {"Vzz_1e21_V_per_m2": -8.63, "asymmetry": 0.92, "isotope": "73Ge", "quadrupole_coupling_size_MHz": 40.9, "highest_NQR_line_MHz": 6.32}, "Ge2": {"Vzz_1e21_V_per_m2": -5.44, "asymmetry": 0.57, "isotope": "73Ge", "quadrupole_coupling_size_MHz": 25.8, "highest_NQR_line_MHz": 4.19}}}, "structure": {"cell": {"a": 3.74, "b": 6.471, "c": 12.446}, "sites": [["Ti", "2a", 0, 0, 0], ["Ti", "4j", 0.5, 0, 0.3727], ["Co", "8l", 0, 0.3006, 0.323], ["Ge", "4h", 0, 0.199, 0.5], ["Ge", "4i", 0, 0, 0.2171]], "relaxed_in": "r²SCAN", "starting_structure": "a calculated one from the Alexandria database"}, "ground_state": {"method": "r²SCAN", "program": "dft", "energy_above_hull_meV_per_atom": 53, "magnetic_order": "antiferromagnetic"}, "notes_on_the_results": {"notes": ["By Löwdin's projections, Co's d orbitals hold 7.95 electrons, and dxy + dx²−y² − (dxz + dyz)/2 − dz² is −0.01, with z along the axis of Vzz. These counts move charge from anions to cations, so they compare only between sites with like neighbours, and to about 0.03 electron. A positive imbalance makes Vzz more positive, but uneven p orbitals, which aren't counted, often outweigh it.", "At Ti1, Ti2, Ge1 and Ge2, a coarser mesh of k-points may change the gradient by up to a quarter, or by 0.04 × 10²¹ V/m² where it is small.", "Where the asymmetry is near 1, Vzz's sign and axis say little."]}, "run_times": {"this_property": ["r²SCAN single point with electric field gradients, 2 runs (22 atoms, spin-polarised): 4.0 min (400 k-points) and 7.2 min (735 k-points) on 16 vCPUs (AMD EPYC).", "r²SCAN single point (22 atoms, 384 k-points, spin-polarised): 5.3 min on 16 vCPUs (AMD EPYC).", "Together these used 4.4 vCPU-hours."]}}